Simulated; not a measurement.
{"formula": "Sr2Ir2Al", "space_group": "C2/c", "property": "relaxed structure and formation energy", "method": {"name": "r²SCAN", "program": "our DFT code", "known_error": "On alloys and other crystals with few anions or none in our tests, it missed measured formation enthalpies by 0.05 eV per atom and volumes by 1.5% on average. Its competing phases and elements may have used any of our builds. Put on one zero, their energies agreed within 0.13 meV per atom in nine of ten, but about one magnetic run in fifty ended in another state."}, "notes": ["A learned potential took the relaxation's first steps, and DFT finished it. No distortion of lower symmetry was looked for, except any that an order of spins or orbitals brings, so the crystal may be unstable against one.", "The values with spin–orbit coupling rest on a further run, with no atom moved. All the others leave it out. In our tests on six compounds, our DFT code and VASP differed by 0.01 eV per atom on average in the coupling's effect on the formation energy.", "The hull is built from a list of measured and predicted phases of these elements, in the same method. Most of those were relaxed by a learned potential and then loosely by DFT, which in a few left the potential's cell as it was.", "In our tests the cohesive energies of 22 transition metals missed by 0.4 eV per atom on average, and a compound carries its elements' errors in proportion.", "The states at the Fermi level are averaged over about 0.1 eV.", "The formation energy is relative to fcc Sr (ferromagnetic in r²SCAN, unlike the real metal; the moments lower that metal by about 8 meV per Sr atom), fcc Ir and fcc Al.", "Our list of phases has no other structure of this formula, so none was compared."], "values": {"formation_energy_eV_per_atom": -0.536, "energy_above_hull_meV_per_atom": 39, "cohesive_energy_eV_per_atom": 4.82, "band_gap_eV": 0.0, "states_at_fermi_level_per_eV_per_atom": 0.41, "unenhanced_sommerfeld_coefficient_mJ_per_K2_per_mol_of_atoms": 0.97, "density_g_per_cm3": 8.45, "volume_Å3_per_atom": 23.06, "magnetic_order": "none", "formation_energy_with_spin_orbit_eV_per_atom": -0.512, "band_gap_with_spin_orbit_eV": 0.0, "states_at_fermi_level_with_spin_orbit_per_eV_per_atom": 0.49, "dimensions_of_bonding": 3, "is_polar": false, "nearest_neighbours_Å": {"Ir–Al": 2.54, "Sr–Ir": 3.11}, "neighbours": {"Sr": "6 Ir at 3.11 to 3.29 Å, 4 Al at 3.23 to 3.91 Å and 5 Sr at 3.56 to 3.89 Å", "Ir": "2 Al at 2.54 Å, 1 Ir at 2.64 Å and 6 Sr at 3.11 to 3.29 Å [1 more Ir at 3.27 Å]", "Al": "4 Ir at 2.54 Å, 8 Sr at 3.23 to 3.91 Å and 2 Al at 3.89 Å"}, "lowest_mixture_of_other_formulas": [{"formula": "IrAl", "space_group": "Pm-3m", "share_of_atoms": 0.4, "formation_energy_eV_per_atom": -1.037, "structure_is_from": "the Materials Project"}, {"formula": "SrIr", "space_group": "P6_3/mmc", "share_of_atoms": 0.32, "formation_energy_eV_per_atom": -0.361, "structure_is_by_analogy": true}, {"formula": "Sr6Ir", "space_group": "Pnma", "share_of_atoms": 0.28, "formation_energy_eV_per_atom": -0.158, "structure_is_from": "Alexandria"}], "energy_above_that_mixture_meV_per_atom": 39}, "structure": {"cell": {"a": 10.106, "b": 6.116, "c": 7.603, "beta": 101.06}, "sites": [["Sr", "8f", 0.1468, 0.1329, 0.1402], ["Ir", "8f", 0.1371, 0.3543, 0.509], ["Al", "4e", 0, 0.5682, 0.25]], "relaxed_in": "r²SCAN", "before_relaxation": {"source": "a calculated one from the Alexandria database", "space_group": "C2/c", "cell": {"a": 10.184, "b": 6.142, "c": 7.646, "beta": 101.07}, "sites": [["Sr", "8f", 0.1468, 0.1327, 0.1404], ["Ir", "8f", 0.1368, 0.3551, 0.509], ["Al", "4e", 0, 0.5694, 0.25]]}}, "notes_on_the_results": {"notes": ["No lower state came from starting with parallel spins."]}, "run_times": {"relaxation_and_ground_state": ["The learned potential PET-MAD, first guess at the structure, which DFT may not use (10 atoms): 12 s on 4 vCPUs (AMD EPYC).", "Our DFT code, r²SCAN single point, 2 runs (10 atoms): 9 s (144 k-points, light settings) and 12 s (48 k-points, spin-polarised) on 4 vCPUs (AMD EPYC).", "Our DFT code, r²SCAN single point, 3 runs (10 atoms): from 8 s (144 k-points, spin-polarised, light settings) to 10 s (400 k-points) on 16 vCPUs (AMD EPYC), summing to 27 s.", "Our DFT code, r²SCAN relaxation (10 atoms, 192 k-points, 6 steps): 15 s on 16 vCPUs (AMD EPYC).", "Our DFT code, r²SCAN single point with band energies (10 atoms, 192 k-points, bands at 283 k-points): 17 s on 16 vCPUs (AMD EPYC).", "Our DFT code, r²SCAN single point with density of states (10 atoms, 90 k-points, 720-point k-mesh for the density of states): 13 s on 16 vCPUs (AMD EPYC).", "Our DFT code, r²SCAN+SOC single point with density of states (10 atoms, 90 k-points, 720-point k-mesh for the density of states): 40 s on 16 vCPUs (AMD EPYC).", "Together these used 32 vCPU-minutes."]}}